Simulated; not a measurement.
{"formula": "NbWNi14", "space_group": "P4/mmm", "property": "magnetocrystalline anisotropy and orbital moments", "method": {"name": "r²SCAN with spin–orbit coupling, in the projected form, by second variation, summed by tetrahedra, without the spins' canting", "program": "dft", "known_error": "On 20 ferromagnetic metals in our tests, given their measured structures and orders, it had the measured easy direction for 16 and the anisotropy constant within a factor of two for 10, but another order can reverse its sign. r²SCAN has no unique form for spins that can tilt. On 60 random magnets with small cells, in the DFT code but with smearing, older PAW data and coarser k-meshes, the spin–orbit part in its multicollinear form, which we trust less, differed from the projected form's by a median of 21%, and had the other sign for 6."}, "notes": ["With so heavy an element, second variation can be a third off a self-consistent result.", "The anisotropy is for 0 K, and includes the dipolar energy. We haven't tested the orbital moments against measurements.", "An element's sites are numbered as they come in the structure.", "The remaining notes are on the crystal's structure and ground state.", "r²SCAN can give a metal moments that are too large, or that the real one lacks, and can choose the wrong order."], "values": {"anisotropy_constant_MJ_per_m3": -0.27, "anisotropy_energy_meV_per_magnetic_atom": -0.074, "easy_plane_at_right_angles_to": "c", "direction_is_clear_of_the_k_point_error": true, "field_that_turns_it_out_of_the_plane_T": 2.7, "spin_magnetisation_T": 0.25, "orbital_moments_μB": {"spins along c": {"Nb": -0.002, "W": 0.004, "Ni1": 0.077, "Ni2": 0.091, "Ni3": 0.04, "Ni5": 0.017}, "spins along a": {"Nb": 0.0, "W": 0.001, "Ni1": 0.072, "Ni2": 0.089, "Ni3": 0.043, "Ni5": 0.012}}}, "structure": {"cell": {"a": 5.06, "c": 6.979}, "sites": [["Nb", "1a", 0, 0, 0], ["W", "1c", 0.5, 0.5, 0], ["Ni", "1b", 0, 0, 0.5], ["Ni", "1d", 0.5, 0.5, 0.5], ["Ni", "2e", 0, 0.5, 0.5], ["Ni", "2f", 0, 0.5, 0], ["Ni", "8r", 0.2522, 0.2522, 0.2556]], "relaxed_in": "r²SCAN", "starting_structure": "a calculated one from the Alexandria database"}, "ground_state": {"method": "r²SCAN", "program": "dft", "energy_above_hull_meV_per_atom": 37, "magnetic_order": "ferromagnetic"}, "notes_on_the_results": {"notes": ["Spin–orbit coupling is added to the collinear state by second variation. In r²SCAN the spin moments within atomic spheres are Nb −0.07, W −0.06, Ni1 0.81, Ni2 0.84, Ni3 0.64, Ni5 0.19 μB.", "The spins lie in the plane at right angles to c. Along c they cost 0.074 meV per magnetic atom more, so K = −0.266 MJ/m³, to within about 0.088 from the k-points and how they are summed.", "In meV per magnetic atom, the energy along a less that along c is made of −0.0190 from spin–orbit coupling in second variation with smearing, −0.0488 from removing the smearing and −0.0065 from the dipolar fields between the atoms (without a sample's shape). Half the change in each element's spin–orbit energy is Nb +0.0097, W −0.0150, Ni −0.0039. That splits what two elements cause together equally between them, and would add up to the first part if second order were exact. Here the shares add up to −0.0092, which is far from it, so they are at best a rough guide to which element causes the anisotropy.", "Orbital moments are means over a site's atoms, projected on orthogonalised (Löwdin) atomic orbitals, in second variation, and positive where parallel to the atom's spin.", "As a magnet it has no easy axis, and so no magnetic hardness.", "The dipolar part is summed over the spin density of the run without spin–orbit coupling. It leaves out each atom's field on itself, taking an atom to be all the points that lie nearest to it.", "In its projected form, r²SCAN sees the spin density only along the direction that is being tested, so a tilt of the spins away from that direction has no exchange field. Symmetry lets the spins cant when they lie along some of these directions. The projected form leaves out the energy of that canting, which can exceed the whole anisotropy, and reverse its sign.", "By the DFT code's own check, second variation's spin–orbit part may be off even in sign, through terms of higher order in the coupling or too coarse a k-mesh.", "By the DFT code's own check, the state without spin–orbit coupling may be unstable. No lower one was sought, and it could have another anisotropy.", "The finest k-mesh has 5,832 points. The directions' energies are summed on it by tetrahedra, which have no smearing but converge more slowly with the k-mesh. The density, the spin and orbital moments and the elements' shares have a Gaussian smearing of 0.1 eV. The PAW data and the cutoff, of 528 eV, are the defaults of the DFT code."]}, "run_times": {"this_property": ["r²SCAN single point (16 atoms, 216 k-points, spin-polarised): 1.7 min on 4 vCPUs (Intel Xeon).", "NumPy and SciPy, dipolar sum over the spin density: 16 s on 4 vCPUs (Intel Xeon).", "r²SCAN single point with force-theorem magnetic anisotropy, continued from the converged state, 2 runs (16 atoms, 216 k-points, spin-polarised): 13 min (1,728-point k-mesh for the non-self-consistent bands) and 30 min (5,832-point k-mesh for the non-self-consistent bands) on 4 vCPUs (Intel Xeon).", "Together these used 2.9 vCPU-hours."]}}